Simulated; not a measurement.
{"formula": "PaCuSi", "space_group": "P6_3/mmc", "property": "plasma frequency and Fermi velocity", "method": {"name": "r²SCAN", "program": "The DFT code and BoltzTraP2 26.3.1", "known_error": "In our tests on 28 metals, its plasma frequencies missed the measured ones by 13% in the median and were mostly too high, most of all in the magnets Fe and FeSn, at 1.7 and 2.6 times the measured."}, "notes": ["BoltzTraP2 interpolated the bands from 6545 irreducible k-points. The sums over the Fermi surface are at 300 K, without spin–orbit coupling. The plasma frequency is Drude's, unscreened. All electrons are taken to have one mean free path λ, which isn't calculated. Correlations that make electrons heavier are left out.", "In reality an actinide's 5f bands are much changed by spin–orbit coupling and by correlation, which are left out, so these figures are only a rough guide wherever those bands reach the Fermi level.", "The remaining notes are on the crystal's structure and ground state.", "Few compounds of Pa have been made, so a missing competing phase is likelier than usual.", "DFT can miss strong correlation in the 5f bands of protactinium, so the real states at the Fermi level may be quite different."], "structure": {"cell": {"a": 3.991, "c": 7.931}, "sites": [["Pa", "2a", 0, 0, 0], ["Cu", "2c", "1/3", "2/3", 0.25], ["Si", "2d", "1/3", "2/3", 0.75]], "relaxed_in": "r²SCAN", "starting_structure": "a calculated one from the Alexandria database"}, "values": {"plasma_frequency_eV": 1.28, "rms_fermi_velocity_1e5_m_per_s": 1.84, "resistivity_times_mean_free_path_1e-16_ohm_m2": 59.3, "lowest_plasma_frequency_eV": 1.2, "highest_plasma_frequency_eV": 1.43, "resistivity_times_mean_free_path_along_best_axis_1e-16_ohm_m2": 49.1, "resistivity_times_mean_free_path_along_worst_axis_1e-16_ohm_m2": 66.3}, "ground_state": {"method": "r²SCAN", "program": "dft", "energy_above_hull_meV_per_atom": 0, "magnetic_order": "none"}, "notes_on_the_results": {"notes": ["The plasma frequency is 1.20 eV in the ab plane and 1.43 along c, with a root mean square of 1.28. On their own k-mesh, these sums have 0.34 states per eV and atom at the Fermi level.", "The resistivity times λ is 66.3 × 10⁻¹⁶ Ω m² in the ab plane and 49.1 along c, with a harmonic mean of 59.3."]}, "run_times": {"this_property": ["r²SCAN single point with band energies, 7 runs (6 atoms, 500 k-points): from 13 s (bands at 76 k-points) to 25 s (bands at 320 k-points) on 4 vCPUs (Intel Xeon), summing to 2.4 min.", "r²SCAN single point with band energies, 8 runs (6 atoms, 500 k-points): from 4 s (bands at 392 k-points) to 26 s (bands at 1,636 k-points) on 16 vCPUs, summing to 2.1 min.", "BoltzTraP2, band interpolation and Boltzmann transport, 5 runs (6 atoms, 5 bands): from 4 s (76 irreducible k-points) to 48 s (2,400 irreducible k-points) on 4 vCPUs (AMD EPYC), summing to 72 s.", "BoltzTraP2, band interpolation and Boltzmann transport (6 atoms, 5 bands, 6,545 irreducible k-points): 7.4 min on 32 vCPUs (AMD EPYC).", "Together these used 4.7 vCPU-hours."]}}